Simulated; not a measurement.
{"formula": "Bi12NbO20", "space_group": "I23", "property": "thermal expansion", "method": {"name": "the quasi-harmonic approximation to first order (Grüneisen's relation), by finite displacements in r²SCAN", "program": "The DFT code for the forces and stresses, with our own scripts for the phonons and their sums", "known_error": "In our test of r²SCAN on 24 metals, mostly elements, the mean coefficient near 300 K was typically 10% from the measured one, and nine in ten were within 27%."}, "notes": ["The phonons are frozen waves at one special wavevector, in a supercell of 66 atoms, with the crystal pulled and pushed by up to 0.8%.", "The modes and the stiffness are kept as at 0 K, so above 300 K a real crystal's coefficient usually rises further than these do.", "The full quasi-harmonic approximation, which lets the crystal soften as it swells, is no surer than the first order. Here the full approximation takes each frequency as a straight line in the strain. In our test on seven cubic crystals, a fifth to a third of its rise over the first-order value came from that simplification.", "In our test, a finer set of wavevectors typically moved the Grüneisen parameter of a group of modes by under 0.1, but by up to 0.4, and its mean frequency by up to 6%.", "The listed modes are at the volume of 0 K, and their Grüneisen parameters are for pressure from all sides. A single mode's is less sure than a group's, above all at a low frequency.", "Left out are defects, melting and other changes of phase, and any anharmonicity beyond the modes' shift with strain.", "A mean coefficient is over the directions, and at one temperature unless a range is named. The bulk moduli are Reuss's bound. Those at 0 and 300 K are the static lattice's at those temperatures' volumes, so they have only the softening that comes from swelling. The modes are grouped by frequency, and their Grüneisen parameters are weighted by heat capacity. Those, the thermal pressures and any compliances are at the volume of 0 K with zero-point motion, and the mean coefficient is the thermal pressure over three times the modulus there.", "The vibrations are calculated without spin–orbit coupling, which can shift them with such heavy atoms."], "caution": "Some of these results are doubtful; see the notes after them.", "structure": {"cell": {"a": 10.313}, "sites": [["Bi", "24f", 0.0211, 0.1768, 0.3246], ["Nb", "2a", 0, 0, 0], ["O", "8c", 0.1914, 0.1914, 0.1914], ["O", "8c", 0.396, 0.396, 0.396], ["O", "24f", 0.0096, 0.366, 0.7463]], "relaxed_in": "r²SCAN", "starting_structure": "a guess, made by putting other elements into another crystal's structure, and relaxing or resizing it with learned potentials"}, "values": {"mean_linear_expansion_at_300_K_1e-6_per_K": 14.4, "mean_linear_expansion_by_temperature_1e-6_per_K": {"100 K": 10.6, "200 K": 13.4, "300 K": 14.4, "400 K": 14.9, "500 K": 15.2, "700 K": 15.5, "1000 K": 15.7, "1300 K": null}, "mean_linear_expansion_from_300_to_1000_K_1e-6_per_K": 15.3, "fully_quasi_harmonic_expansion_at_300_K_1e-6_per_K": 15.7, "electrons_part_of_expansion_1e-6_per_K": 0.1, "mean_gruneisen_parameter_at_300_K": 1.07, "mean_frequency_by_third_of_the_modes_cm-1": {"lowest": 75, "middle": 210, "highest": 482}, "gruneisen_parameter_by_third_of_the_modes": {"lowest": 1.5, "middle": 1.0, "highest": 0.5}, "part_of_mean_expansion_by_third_of_the_modes_1e-6_per_K": {"lowest": 7.8, "middle": 4.9, "highest": 1.6}, "thermal_pressure_at_300_K_MPa_per_K": 2.3, "zero_point_swelling_percent_of_volume": 0.54, "volume_at_300_K_Å3_per_atom": 16.87, "density_at_300_K_g_per_cm3": 8.71, "static_bulk_modulus_GPa": 54, "bulk_modulus_at_0_K_GPa": 52, "bulk_modulus_at_300_K_GPa": 50, "heat_capacity_at_constant_pressure_at_300_K_J_per_K_mol_atoms": 21.6, "specific_heat_at_300_K_J_per_g_K": 0.244, "electrons_part_of_heat_capacity_J_per_K_mol_atoms": 0.1, "calculated_wavevectors": [{"at": "N", "modes_as_cm-1_and_gruneisen_parameter": [[34, 1.6], [34, 1.8], [38, 2.6], [40, 2.7], [42, 2.2], [47, 2.8], [48, 1.5], [51, 3.4], [52, 2.6], [53, 2.5], [57, 1.9], [64, 1.9], [64, 1.9], [68, 1.2], [68, 1.7], [71, 1.7], [76, 0.6], [77, 0.9], [80, 1.4], [82, 1.1], [85, 0.3], [92, 0.9], [96, 1.3], [97, 1.0], [98, -0.3], [101, 1.8], [102, 1.2], [103, 0.8], [105, 0.7], [106, 1.0], [108, 1.3], [115, 0.8], [117, 0.7], [117, 1.2], [121, 0.8], [121, 1.7], [125, 0.9], [128, 1.6], [134, 1.5], [142, 2.4], [144, 3.2], [152, 3.2], [159, 0.8], [169, 0.4], [171, 1.79], [180, 0.1], [189, 0.62], [195, 1.37], [208, 0.95], [213, 0.67], [225, 0.8], [227, 0.75], [229, 0.77], [235, 0.43], [240, 0.51], [245, 0.79], [257, 0.45], [259, 0.5], [268, 0.72], [274, 0.75], [284, 0.63], [292, 0.6], [301, 0.68], [307, 0.75], [312, 0.59], [319, 0.35], [322, 0.72], [333, 0.69], [337, 0.63], [350, 0.46], [356, 0.63], [357, 0.54], [360, 0.43], [369, 0.43], [370, 0.54], [419, 0.5], [426, 0.53], [430, 0.41], [436, 0.67], [439, 0.67], [453, 0.81], [456, 0.62], [462, 0.61], [482, 0.59], [486, 0.53], [502, 0.51], [511, 0.35], [519, 0.35], [533, 0.28], [539, 0.3], [544, 0.33], [555, 0.29], [566, 0.15], [570, 0.17], [574, 0.19], [689, 0.22], [690, 0.22], [692, 0.22], [789, -0.03]]}]}, "ground_state": {"method": "r²SCAN", "program": "dft", "energy_above_hull_meV_per_atom": 31, "magnetic_order": "none"}, "notes_on_the_results": {"notes": ["The wavevectors were chosen by the learned potentials PET-OMAD and PET-MAD, which give 12.7 and 14.2 × 10⁻⁶/K for the mean coefficient at 300 K, on structures that the potentials relaxed and DFT didn't. In our tests on smaller cells such a set typically missed a denser one's mean coefficient by 1%, and one time in ten by 4%.", "By 1300 K its mean length has changed by over 1.7%, beyond which this first-order theory isn't trusted. At face value, and if the crystal stays solid, its mean coefficient is 15.9 × 10⁻⁶/K at 1300 K, which isn't counted as a result.", "Modes with a negative Grüneisen parameter cancel under 1% of what the rest adds to the mean coefficient.", "In DFT the crystal has no imaginary mode at the wavevectors that were calculated for these numbers, near the volume that zero-point motion gives it. The electrons are smeared by 0.25 eV, which can hide an instability that comes from states near the Fermi level. The crystal is stable throughout the zone in the learned potentials PET-OMAD, PET-MAD and PET-OMat, on structures that the potentials relaxed and DFT didn't.", "A separate calculation of its harmonic spectrum, by frozen waves, found no imaginary mode at its own wavevectors.", "The remaining notes are on the crystal's structure and ground state.", "The ground state's Fermi level lies about 0.4 eV above a gap of about 2.8 eV, with 1 electron between them for every 33 atoms. A functional without exact exchange, or a high symmetry, can spread out a carrier that the real crystal traps."]}, "run_times": {"this_property": ["The learned potential PET-OMAD, relaxation, and quasi-harmonic phonons in supercells (33-atom unit cell): 87 s on 16 vCPUs (AMD EPYC).", "The learned potential PET-MAD, relaxation, and quasi-harmonic phonons in supercells (33-atom unit cell): 2.0 min on 16 vCPUs (AMD EPYC).", "The learned potential PET-OMat, relaxation, and quasi-harmonic phonons in supercells (33-atom unit cell): 89 s on 16 vCPUs (AMD EPYC).", "r²SCAN single point, 122 runs: from 10 s (33 atoms, 5×5×5 k-mesh) to 7.8 min (66 atoms, 32 k-points) on 16 vCPUs, summing to 5.3 h.", "Together these used 86 vCPU-hours."]}}